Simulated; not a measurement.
{"formula": "Ag2Cu2O3", "space_group": "I4_1/amd", "property": "dielectric response", "method": {"name": "r²SCAN finite displacements for the vibrations and the Born charges, by forces and Berry phases, and PBEsol+U (U = 7 eV on Cu) perturbation theory for the electronic permittivity, at 0 K, in its magnetic order and averaged over that order's domains", "program": "dft", "known_error": "In our tests on magnetic insulators, nearly all with a U, PBEsol's electronic permittivity on its own structures was typically 17% above the measured one (17 crystals, whose mean errors ran from 5 to 40%), and in CrN, where it stood in as it does here, both permittivities were about 35% above those of one measured film."}, "notes": ["The indices and the reflectance, at normal incidence, hold well below the gap and above the vibrations, and the polarisability is by Clausius and Mossotti's relation. A single permittivity is a mean over directions, and the single index and the reflectance follow from the mean electronic permittivity. The principal indices are listed lowest first, and the birefringence is their spread.", "Tensors have x along a and y in the plane of a and b, and a Born tensor is that of the atom at its site's listed position, with a row for each direction of the field. An element's sites are numbered in the structure's order.", "The listed frequencies are harmonic, at Γ and transverse, with each degenerate set given once. Stability away from Γ wasn't calculated.", "The remaining notes are on the crystal's structure and ground state.", "r²SCAN binds monovalent Cu in oxides too weakly against divalent Cu and the metal, by about 0.1 eV for each Cu atom in our test against measurement. So it makes Cu₂O unstable against CuO and Cu, though the real one is stable.", "r²SCAN can choose the wrong magnetic order, or give one to a crystal that really has none."], "caution": "Some of these results are doubtful; see the notes after them.", "values": {"static_permittivity": 10.6, "electronic_permittivity": 8.7, "ionic_permittivity": 1.91, "refractive_index": 2.95, "principal_refractive_indices": [2.92, 2.92, 3.008], "birefringence": 0.088, "reflectance_below_the_gap": 0.244, "electronic_polarisability_Å3_per_formula_unit": 15.9, "static_permittivity_tensor": [[10.6, 0, 0], [0, 10.6, 0], [0, 0, 10.5]], "electronic_permittivity_tensor": [[8.52, 0, 0], [0, 8.52, 0], [0, 0, 9.05]], "born_charges_e": [{"site": "Ag", "mean": 0.94, "tensor": [[0.59, 0, 0], [0, 1.24, 0.69], [0, 0.7, 0.98]]}, {"site": "Cu", "mean": 1.74, "tensor": [[0.67, 0, 0], [0, 2.75, 0], [0, 0.05, 1.8]]}, {"site": "O1", "mean": -1.88, "tensor": [[-1.78, 0, 0], [0, -1.78, 0], [0, 0, -2.07]]}, {"site": "O2", "mean": -1.74, "tensor": [[-1.85, 0, 0], [0, -1.63, 0], [0, 0, -1.74]]}], "infrared_active_frequencies_cm-1": [39, 79, 96, 100, 159, 202, 203, 320, 416, 481, 518, 550, 640], "permittivity_that_each_adds": [0.15, 0.07, 0.05, 0.02, 0.01, 0.02, 0.0, 0.0, 0.38, 0.47, 0.38, 0.27, 0.09], "other_optical_frequencies_cm-1": [69, 73, 75, 134, 139, 159, 286, 306, 327, 364, 392, 476, 545, 602, 624], "highest_polar_longitudinal_frequency_cm-1": 652}, "structure": {"origin_choice": 2, "cell": {"a": 5.871, "c": 10.718}, "sites": [["Ag", "8c", 0, 0, 0], ["Cu", "8d", 0, 0, 0.5], ["O", "4b", 0, 0.25, 0.375], ["O", "8e", 0, 0.25, 0.1372]], "relaxed_in": "r²SCAN", "starting_structure": "a measured one from the Crystallography Open Database"}, "ground_state": {"method": "r²SCAN", "program": "dft", "energy_above_hull_meV_per_atom": 8, "magnetic_order": "antiferromagnetic"}, "notes_on_the_results": {"notes": ["Perturbation theory here doesn't take r²SCAN with spin, so the electronic permittivity is PBEsol+U's, on the same structure. HSE06 gave no electronic permittivity. The response to a field didn't converge with the k-points of our usual mesh, and no finer one was run. So PBEsol stood in for HSE06, with a U of 7 eV on Cu. In our tests PBEsol+U's value was 8 to 34% above HSE06's in seven magnets, and 81% in one with a narrow gap, so it doesn't compare well with another crystal's in HSE06.", "Of the 1.91 that the ions add to the mean permittivity, 0.47 comes from the vibration at 481 cm⁻¹ (kinetic energy 83% O and 16% Ag), 0.38 from that at 416 cm⁻¹ (82% O and 17% Cu) and 0.38 from that at 518 cm⁻¹ (86% O and 14% Cu). The lowest vibration that adds 0.1 or more is at 39 cm⁻¹ (89% Ag), and adds 0.15. The polar vibrations' mean frequency, weighted by what each adds and taken over inverse squares, is 124 cm⁻¹.", "The lowest optical vibration's kinetic energy is 89% Ag, and the highest one's 89% O.", "With so narrow a gap the electronic permittivity can be far off.", "Whether it has a gap depends on its magnetic state, since it is a metal in at least one other that was tried.", "The structure's symmetry forbids piezoelectricity.", "For comparison, the crystal was relaxed again and calculated wholly in PBEsol, with a U of 7 eV on Cu. Its volume there is 0.3% smaller. That gives a mean electronic permittivity of 8.76 and a static one of 10.5, with the lowest vibration at 38 cm⁻¹. That relaxation, and any run in PBEsol with phonons or Berry phases, count in this record's times, but not in its values.", "The remaining notes are on the crystal's structure and ground state.", "In its magnetic order, a distortion strains the crystal by up to 1.0% and shifts atoms by up to 0.02 Å, which is averaged out in the structure that is given.", "Without a U, the gap in r²SCAN of a compound with moments on an open d shell can be several times too narrow."]}, "run_times": {"this_property": ["r²SCAN finite-difference Γ-point phonons with their ground state (28 atoms, 60 k-points, spin-polarised): 50 min on 16 vCPUs (AMD EPYC).", "r²SCAN single point with Berry-phase polarisation, 23 runs (28 atoms, 180 k-points, spin-polarised): 4.0 to 13 min each on 16 vCPUs (AMD EPYC), summing to 3.8 h.", "HSE06 single point (28 atoms, 36 k-points, spin-polarised): 2.2 min on 16 vCPUs (AMD EPYC).", "HSE06 DFPT permittivity and Born charges with their ground state (28 atoms, 36 k-points, spin-polarised): 78 min on 32 vCPUs (AMD EPYC).", "PBEsol+U single point, 2 runs (28 atoms, 32 k-points, spin-polarised): 20 to 23 s each on 4 vCPUs (AMD EPYC).", "PBEsol+U single point, 2 runs (28 atoms, 128 k-points, spin-polarised): 28 to 33 s each on 16 vCPUs (AMD EPYC).", "PBEsol+U search for the lowest filling of the orbitals (28 atoms, 8 k-points, spin-polarised, light settings): 29 s on 4 vCPUs (AMD EPYC).", "PBEsol+U single point with band energies, 4 runs (28 atoms, 128 k-points, spin-polarised): from 27 s (bands at 4 k-points) to 64 s (bands at 76 k-points) on 16 vCPUs (AMD EPYC), summing to 3.1 min.", "PBEsol+U DFPT permittivity and Born charges with their ground state (28 atoms, 60 k-points, 1,296-point k-mesh for the field's response in a reduced basis, spin-polarised): 34 min on 32 vCPUs (Intel Xeon).", "PBEsol+U relaxation (28 atoms, 60 k-points, spin-polarised, 6 steps): 43 s on 16 vCPUs (AMD EPYC).", "PBEsol+U DFPT Γ-point phonons, permittivity and Born charges with their ground state (28 atoms, 60 k-points, 1,296-point k-mesh for the field's response in a reduced basis, spin-polarised): 89 min on 32 vCPUs (Intel Xeon).", "Together these used 184 vCPU-hours."]}}